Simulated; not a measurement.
{"formula": "HfFe4B2", "space_group": "P4_2/mnm", "property": "relaxed structure and formation energy", "method": {"name": "r²SCAN", "program": "dft", "known_error": "On magnetic metals in our tests, it missed measured formation enthalpies by 0.08 eV per atom and volumes by 2% on average. Its competing phases and elements may have used any of our builds. Put on one zero, their energies agreed within 0.13 meV per atom in nine of ten, but about one magnetic run in fifty ended in another state."}, "notes": ["A learned potential took the relaxation's first steps, and DFT finished it. No distortion of lower symmetry was looked for, except any that an order of spins or orbitals brings, so the crystal may be unstable against one.", "The values with spin–orbit coupling rest on a further run, with no atom moved and the spins started along c. All the others leave it out.", "The hull is built from a list of measured and predicted phases of these elements, in the same method. Most of those were relaxed by a learned potential and then loosely by DFT, which in a few left the potential's cell as it was.", "In our tests the cohesive energies of 22 transition metals missed by 0.4 eV per atom on average, and a compound carries its elements' errors in proportion.", "The states at the Fermi level are averaged over about 0.1 eV.", "The formation energy is relative to hcp Hf, ferromagnetic bcc Fe and α-rhombohedral B.", "Our list of phases has no other structure of this formula, so none was compared.", "r²SCAN puts the magnetic metals Cr, Fe and Co too low in energy beside many of their compounds, so one that has been made can seem unstable, most of all where that element is among its competing phases. In our tests, the formation energies of CoSb, Co₂P, Zr₂Co, HfCo₂, FeGe, FeSi and Cr₃Si lay about 0.1 to 0.2 eV per atom above measured ones, but those of Pt's alloys with Cr or Fe (CrPt₃, FePt, FePt₃ and Fe₃Pt) lay about as far below.", "r²SCAN can give a metal moments that are too large, or that the real one lacks, and can choose the wrong order."], "values": {"formation_energy_eV_per_atom": -0.307, "energy_above_hull_meV_per_atom": 152, "cohesive_energy_eV_per_atom": 5.65, "band_gap_eV": 0.0, "states_at_fermi_level_per_eV_per_atom": 0.48, "unenhanced_sommerfeld_coefficient_mJ_per_K2_per_mol_of_atoms": 1.14, "density_g_per_cm3": 9.27, "volume_Å3_per_atom": 10.84, "magnetic_order": "ferromagnetic", "kind_of_order_is_decided_in_this_method": true, "net_moment_μB_per_formula_unit": 8.4, "formation_energy_with_spin_orbit_eV_per_atom": -0.307, "band_gap_with_spin_orbit_eV": 0.0, "states_at_fermi_level_with_spin_orbit_per_eV_per_atom": 0.5, "dimensions_of_bonding": 3, "is_polar": false, "nearest_neighbours_Å": {"Fe–B": 2.13, "Hf–B": 2.6}, "neighbours": {"Hf": "6 B (4 at 2.60 and 2 at 2.86 Å), 12 Fe (8 at 2.83 and 4 at 3.16 Å) and 2 Hf at 3.09 Å [HfB₆ octahedron, uneven bonds, angles 73 to 107°]", "Fe": "3 B (2 at 2.13 and 1 at 2.22 Å), 6 Fe (1 at 2.43, 4 at 2.44 and 1 at 2.67 Å) and 3 Hf (2 at 2.83 and 1 at 3.16 Å) [2 more Fe at 3.09 Å]", "B": "6 Fe (4 at 2.13 and 2 at 2.22 Å) and 3 Hf (2 at 2.60 and 1 at 2.86 Å)"}, "lowest_mixture_of_other_formulas": [{"formula": "Fe", "share_of_atoms": 0.571}, {"formula": "HfB2", "space_group": "P6/mmm", "share_of_atoms": 0.429, "formation_energy_eV_per_atom": -1.07, "structure_is_from": "the Materials Project"}], "energy_above_that_mixture_meV_per_atom": 152}, "structure": {"cell": {"a": 7.002, "c": 3.095}, "sites": [["Hf", "2a", 0, 0, 0], ["Fe", "8i", 0.1717, 0.5833, 0], ["B", "4f", 0.289, 0.289, 0]], "relaxed_in": "r²SCAN", "before_relaxation": {"source": "a calculated one from the Alexandria database", "space_group": "P4_2/mnm", "cell": {"a": 6.542, "c": 3.358}, "sites": [["Hf", "2a", 0, 0, 0], ["Fe", "8i", 0.1637, 0.5833, 0], ["B", "4f", 0.2872, 0.2872, 0]]}}, "notes_on_the_results": {"notes": ["The relaxed crystal is itself among the listed phases, one from Alexandria."]}, "run_times": {"relaxation_and_ground_state": ["The learned potential PET-OMat, first guess at the structure, which DFT may not use (14 atoms): 7 s on 4 vCPUs (Intel Xeon).", "r²SCAN single point, 7 runs (14 atoms): from 13 s (288 k-points, light settings) to 24 s (300 k-points, spin-polarised, light settings) on 4 vCPUs (AMD EPYC), summing to 2.5 min.", "r²SCAN single point, 27 runs (spin-polarised): from 6 s (14 atoms, 300 k-points, light settings) to 54 s (28 atoms, 288 k-points) on 16 vCPUs, summing to 8.5 min.", "r²SCAN relaxation, 6 runs (spin-polarised): from 10 s (14 atoms, 252 k-points, 2 steps) to 73 s (28 atoms, 126 k-points, 6 steps) on 16 vCPUs (AMD EPYC), summing to 2.9 min.", "r²SCAN single point with band energies (14 atoms, 576 k-points, bands at 168 k-points, spin-polarised): 30 s on 16 vCPUs (AMD EPYC).", "r²SCAN single point with density of states (14 atoms, 108 k-points, 864-point k-mesh for the density of states, spin-polarised): 14 s on 16 vCPUs (AMD EPYC).", "r²SCAN+SOC single point with density of states (14 atoms, 108 k-points, 864-point k-mesh for the density of states): 34 s on 16 vCPUs (AMD EPYC).", "Together these used 3.5 vCPU-hours."]}}